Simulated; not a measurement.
{"material": "amorphous Ta₇₀Al₃₀ oxide", "family": "optical oxide films and glasses", "design": {"base": "Ta", "second": "Al", "second_percent": 30, "third": null, "third_percent": 0, "fourth": null, "fourth_percent": 0}, "nominal_atomic_percent": {"Al": 9.38, "O": 68.75, "Ta": 21.88}, "method": "One cell of this glass, which learned potentials quenched from the melt and DFT then relaxed. One cell's values scatter about the glass's. Springs kept the hot anions from pairing. So fast a quench leaves more disorder than a real glass has, and the composition may really crystallise or unmix. VASP then calculated the cells in r²SCAN+rVV10 at one k-point, without spin. A cell counts as relaxed if no force is over 0.15 eV/Å. A learned potential proposes how the ions follow a strain or a field, and directions in which it slides are pinned. That can leave one cell's modulus a fifth too high. The moduli are Voigt's averages, an upper bound. Neighbours are counted within 1.32 times the cation's usual distance to its three nearest anions, and their means are over the cations. The mean bond length averages each kind of bond's median. The formation energy is from the elements' crystals and molecules, whose runs had their own cutoff and k-meshes, with no correction. The electrons' responses are plain r²SCAN's. The spectrum is of independent electrons on a finer mesh, with the empty bands raised by HSE06's shift. Tauc's line is fitted where α is 30,000 to 200,000 per cm, and no gap is given where it ends well below the cells' lowest transitions. The index is at 633 nm, from ε∞ in a finite field, with that spectrum's dispersion.", "check_against_measurements": {"summary": "Against measurements on dense films and bulk glasses of oxides and oxynitrides, this method's mean error, and its root-mean-square error in a change, were: density 1% low and 5% (45 cases); Young's modulus 18% low and 21% (29 cases); index 1% high and 3% (34 cases); dielectric constant κ 3% low and 37% (76 cases); Tauc gap 13% low and 23% (31 cases, and 1 with no value). Over amorphous materials of all sorts, they were 1% high and 2% for 50 bond lengths, and 1% high and 13% for 53 coordination numbers. No formation energy or thermal conductivity was compared.", "properties": {"density": {"bar": "met", "least_change_taken_as_resolved": "12%"}, "Young's modulus": {"bar": "missed, with an error in a change of 21% (23% among films), against a bar of 11% and 64% for predicting no change", "least_change_taken_as_resolved": "26%"}, "refractive index": {"bar": "missed, with an error in a change of 4.1% among films, against a bar of 3.5% and 19% for predicting no change", "least_change_taken_as_resolved": "7%"}, "dielectric constant κ": {"bar": "missed, with an error in a change of 37% (45% among films), against a bar of 15% and 90% for predicting no change", "least_change_taken_as_resolved": "57%"}, "Tauc gap": {"bar": "missed, with an error in a change of 23%, against a bar of 9% and 39% for predicting no change", "least_change_taken_as_resolved": "26%"}, "mean bond length": {"bar": "missed, with an error in a change of 2.7% among films, against a bar of 2% and 22% for predicting no change", "least_change_taken_as_resolved": "4%"}, "mean coordination number": {"bar": "missed, with an error in a change of 13% (15% among films), against a bar of 10% and 69% for predicting no change", "least_change_taken_as_resolved": "17%"}}}, "atoms_in_the_cell": {"Al": 9, "O": 66, "Ta": 21}, "density_g_per_cm3": 6.53, "youngs_modulus_gpa": 88.405, "mean_coordination": 5.1, "mean_bond_length_angstrom": 1.906, "formation_energy_ev_per_atom": -3.066, "bulk_modulus_gpa": 53.31, "shear_modulus_gpa": 36.125, "failures": [], "structure_from_the_learned_potential": {"cubic_cell_side_angstrom": 10.97, "positions_angstrom": {"Al": [[8.093, 1.172, 0.316], [8.766, 0.218, 7.075], [0.204, 10.509, 5.293], [2.166, 4.15, 4.464], [4.379, 8.476, 8.678], [3.859, 5.843, 7.029], [3.858, 2.118, 3.144], [10.346, 6.735, 3.839], [4.859, 8.166, 5.32]], "O": [[9.156, 9.931, 8.309], [7.222, 5.599, 9.576], [4.438, 4.724, 10.458], [8.996, 10.799, 10.529], [10.35, 4.549, 1.13], [7.888, 7.76, 7.971], [4.523, 6.597, 8.441], [10.627, 3.358, 8.245], [6.266, 6.299, 3.217], [2.179, 1.921, 7.486], [8.34, 4.793, 7.256], [4.235, 10.302, 8.768], [8.165, 8.853, 3.122], [0.553, 10.379, 0.632], [0.759, 1.18, 5.351], [10.479, 0.835, 7.662], [4.469, 10.674, 0.593], [0.79, 7.236, 10.939], [0.887, 9.204, 6.227], [0.901, 6.56, 4.7], [3.221, 8.216, 9.99], [9.572, 5.189, 3.783], [0.368, 1.576, 10.073], [4.025, 4.114, 7.062], [5.079, 0.801, 3.035], [9.02, 2.578, 10.756], [2.594, 9.136, 1.667], [9.751, 3.015, 5.508], [6.471, 4.162, 5.436], [4.731, 8.919, 6.926], [7.431, 8.928, 0.452], [9.874, 5.273, 9.846], [1.36, 4.028, 6.025], [5.578, 9.038, 2.379], [6.64, 10.629, 9.025], [7.378, 1.722, 4.863], [5.087, 1.598, 8.018], [3.215, 3.062, 1.77], [3.491, 5.096, 3.833], [10.475, 6.671, 7.549], [9.213, 7.656, 10.076], [3.867, 9.154, 4.245], [0.921, 3.768, 3.349], [10.615, 1.72, 2.322], [6.582, 8.226, 5.123], [9.57, 7.719, 5.138], [0.293, 10.069, 3.581], [7.196, 10.358, 6.428], [5.593, 6.872, 0.795], [7.754, 0.713, 1.987], [10.576, 7.225, 2.201], [4.532, 0.625, 5.846], [3.562, 1.905, 10.144], [8.261, 6.492, 1.307], [9.412, 10.524, 5.515], [5.965, 8.185, 9.511], [2.382, 6.782, 7.047], [4.732, 6.416, 5.605], [5.424, 3.297, 3.129], [6.442, 1.59, 10.819], [7.983, 1.834, 7.388], [8.2, 3.198, 2.73], [3.295, 2.669, 4.766], [1.443, 3.996, 10.538], [2.602, 0.702, 2.734], [0.964, 9.617, 9.301]], "Ta": [[7.792, 9.08, 9.537], [3.15, 3.483, 0.009], [8.01, 3.219, 6.176], [6.888, 1.899, 3.115], [8.834, 6.215, 8.42], [4.049, 10.038, 2.582], [8.217, 9.004, 4.949], [0.786, 0.276, 2.282], [6.947, 7.794, 1.881], [10.609, 10.94, 9.424], [10.104, 3.708, 2.809], [1.755, 8.783, 10.91], [0.408, 2.538, 6.623], [5.489, 10.745, 7.201], [0.789, 7.363, 6.369], [9.985, 6.505, 0.566], [10.55, 3.394, 10.118], [5.344, 5.048, 4.152], [5.029, 0.624, 10.103], [5.598, 6.238, 10.036], [3.772, 2.294, 6.709]]}}, "structure_relaxed_by_dft": {"cubic_cell_side_angstrom": 10.904, "positions_angstrom": {"Al": [[8.096, 1.13, 0.325], [8.735, 0.25, 7.0], [0.215, 10.454, 5.246], [1.807, 4.829, 4.368], [4.356, 8.413, 8.691], [3.803, 5.751, 7.078], [3.808, 2.148, 3.16], [10.229, 6.71, 3.777], [4.799, 8.018, 5.353]], "O": [[9.12, 9.911, 8.243], [7.173, 5.558, 9.433], [4.457, 4.67, 10.508], [9.006, 10.705, 10.462], [10.245, 4.512, 1.092], [7.881, 7.783, 7.808], [4.415, 6.557, 8.484], [10.559, 3.336, 8.088], [6.183, 6.254, 3.228], [2.142, 1.909, 7.359], [8.372, 4.844, 7.046], [4.215, 10.22, 8.773], [8.162, 8.663, 3.272], [0.62, 10.368, 0.626], [0.778, 1.185, 5.173], [10.476, 0.823, 7.522], [4.377, 10.606, 0.632], [0.783, 7.162, 10.842], [0.944, 9.182, 6.201], [0.907, 6.411, 4.599], [3.257, 8.17, 10.049], [9.388, 5.203, 3.741], [0.417, 1.586, 9.954], [4.005, 4.058, 7.278], [5.037, 0.808, 3.025], [8.972, 2.531, 10.618], [2.553, 9.048, 1.747], [9.714, 3.005, 5.299], [6.346, 4.075, 5.416], [4.676, 8.803, 6.94], [7.414, 8.902, 0.494], [9.792, 5.239, 9.731], [1.39, 4.077, 5.917], [5.606, 9.057, 2.435], [6.625, 10.588, 9.023], [7.339, 1.71, 4.77], [5.122, 1.543, 7.983], [3.095, 2.988, 1.759], [3.39, 5.158, 3.719], [10.488, 6.72, 7.618], [9.131, 7.606, 9.987], [3.835, 9.01, 4.263], [0.863, 3.898, 3.284], [10.555, 1.742, 2.319], [6.529, 8.059, 5.198], [9.679, 7.628, 5.221], [0.257, 9.949, 3.549], [7.169, 10.272, 6.392], [5.551, 6.882, 0.821], [7.802, 0.632, 1.997], [10.523, 7.204, 2.162], [4.449, 0.513, 5.851], [3.538, 1.902, 10.048], [8.194, 6.453, 1.279], [9.367, 10.417, 5.478], [5.985, 8.112, 9.446], [2.335, 6.699, 6.918], [4.662, 6.27, 5.631], [5.379, 3.3, 3.001], [6.409, 1.551, 10.883], [7.986, 1.872, 7.29], [8.083, 3.195, 2.594], [3.55, 2.698, 4.822], [1.415, 4.029, 10.402], [2.585, 0.683, 2.832], [1.003, 9.532, 9.242]], "Ta": [[7.773, 9.045, 9.505], [3.097, 3.463, 0.013], [7.975, 3.218, 6.034], [6.828, 1.837, 3.019], [8.754, 6.195, 8.312], [4.007, 9.969, 2.637], [8.171, 8.84, 5.11], [0.782, 0.281, 2.316], [6.911, 7.759, 1.924], [10.602, 10.875, 9.31], [9.974, 3.688, 2.801], [1.744, 8.72, 10.897], [0.467, 2.548, 6.469], [5.444, 10.64, 7.185], [0.733, 7.355, 6.315], [9.922, 6.436, 0.535], [10.492, 3.38, 9.97], [5.226, 4.965, 4.089], [4.997, 0.622, 10.086], [5.564, 6.182, 10.018], [3.797, 2.3, 6.662]]}}, "run_times": ["melt and quench on the learned potential PET-MAD-S 1.6 (with VASP's single points, to correct its pressure), 6 runs (96 to 103 atoms): 3,615 to 8,979 s each on 4 vCPUs (AMD EPYC, Intel Xeon).", "r²SCAN+rVV10 relaxation in VASP, 6 runs (96 to 103 atoms): 744 to 1,745 s each on 16 vCPUs (AMD EPYC, Intel Xeon).", "r²SCAN response to a field in VASP, 4 runs (96 to 103 atoms): 1,293 to 2,293 s each on 16 vCPUs (AMD EPYC, Intel Xeon).", "r²SCAN response to a field in VASP (again, by damped steps, as the Born charges had missed their sum rule), 2 runs (96 to 102 atoms): 2,380 to 3,971 s each on 16 vCPUs (AMD EPYC).", "r²SCAN+rVV10 force constants in VASP, 4 runs (96 to 103 atoms): 422 to 758 s each on 16 vCPUs (AMD EPYC, Intel Xeon).", "r²SCAN+rVV10 elastic constants in VASP, 6 runs (96 to 103 atoms): 677 to 2,391 s each on 16 vCPUs (AMD EPYC, Intel Xeon).", "HSE06 levels in VASP, 4 runs (96 to 103 atoms): 196 to 231 s each on 16 vCPUs (AMD EPYC, Intel Xeon).", "r²SCAN optical spectrum in VASP, 4 runs (96 to 103 atoms): 623 to 961 s each on 16 vCPUs (AMD EPYC)."]}